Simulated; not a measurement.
{"formula": "Cs3CdBr5", "space_group": "I4/mcm", "property": "infrared spectrum", "method": {"name": "r²SCAN+rVV10, from the harmonic vibrations at Γ and the Born charges, with the response to a field in r²SCAN", "program": "dft", "known_error": "In our tests of r²SCAN on 200 measured infrared and Raman lines of 41 crystals, half of the frequencies were within 1.6% and nine in ten within 7%, soft ones worst, but no intensity was compared with a measurement."}, "notes": ["By symmetry, the optical modes are 3A1g + 2B1g + 4B2g + 6Eg, seen in Raman spectra alone; 5A2u + 8Eu, seen in infrared spectra alone; and 2A1u + 3A2g + 3B1u + B2u, seen in neither.", "Only a few kinds of bond are examined in naming a mode's motion, so it may also stretch others.", "The lines are at their harmonic, transverse frequencies. Stability away from Γ wasn't calculated. Intensities are areas, averaged over directions and for a mole of the formula as it's written. A relative one has the largest as 100, and is null where symmetry forbids the line. Brackets give the direction of the field that is absorbed. Only the main shares of the kinetic energy are given.", "The remaining notes are on the crystal's structure and ground state.", "The gap of a halide in r²SCAN+rVV10 is typically 25 to 35% too narrow, by our tests."], "values": {"infrared_active_lines": 13, "strongest_line_cm-1": 186, "its_intensity_km_per_mol": 133, "total_intensity_km_per_mol": 475, "highest_polar_longitudinal_frequency_cm-1": 206, "lines": [{"frequency_cm-1": 22, "symmetry": "Eg", "relative_intensity": null, "raman_active": true, "kinetic_energy": "Br 40%, Cs 30%, Cd 29%", "motion": "shifts CdBr₄ groups"}, {"frequency_cm-1": 32, "symmetry": "Eu (⊥ c)", "relative_intensity": 0, "raman_active": false, "kinetic_energy": "Br 64%, Cs 33%", "motion": "turns CdBr₄ groups"}, {"frequency_cm-1": 34, "symmetry": "A2g", "relative_intensity": null, "raman_active": false, "kinetic_energy": "Cs 92%"}, {"frequency_cm-1": 34, "symmetry": "A2u (∥ c)", "relative_intensity": 15, "raman_active": false, "kinetic_energy": "Cs 69%, Br 29%"}, {"frequency_cm-1": 36, "symmetry": "A1u", "relative_intensity": null, "raman_active": false, "kinetic_energy": "Br 100%"}, {"frequency_cm-1": 41, "symmetry": "B2g", "relative_intensity": null, "raman_active": true, "kinetic_energy": "Br 43%, Cd 31%, Cs 25%", "motion": "shifts CdBr₄ groups"}, {"frequency_cm-1": 42, "symmetry": "A2g", "relative_intensity": null, "raman_active": false, "kinetic_energy": "Br 89%", "motion": "turns CdBr₄ groups"}, {"frequency_cm-1": 43, "symmetry": "Eg", "relative_intensity": null, "raman_active": true, "kinetic_energy": "Cs 88%"}, {"frequency_cm-1": 43, "symmetry": "B2u", "relative_intensity": null, "raman_active": false, "kinetic_energy": "Br 100%", "motion": "turns CdBr₄ groups"}, {"frequency_cm-1": 45, "symmetry": "A2u (∥ c)", "relative_intensity": 6, "raman_active": false, "kinetic_energy": "Br 71%, Cs 19%"}, {"frequency_cm-1": 45, "symmetry": "B1u", "relative_intensity": null, "raman_active": false, "kinetic_energy": "Cs 54%, Br 46%"}, {"frequency_cm-1": 45, "symmetry": "Eu (⊥ c)", "relative_intensity": 4, "raman_active": false, "kinetic_energy": "Cs 91%"}, {"frequency_cm-1": 49, "symmetry": "B1g", "relative_intensity": null, "raman_active": true, "kinetic_energy": "Cs 51%, Br 49%"}, {"frequency_cm-1": 50, "symmetry": "Eu (⊥ c)", "relative_intensity": 0, "raman_active": false, "kinetic_energy": "Br 61%, Cs 26%"}, {"frequency_cm-1": 54, "symmetry": "Eg", "relative_intensity": null, "raman_active": true, "kinetic_energy": "Br 81%", "motion": "turns CdBr₄ groups"}, {"frequency_cm-1": 59, "symmetry": "B1g", "relative_intensity": null, "raman_active": true, "kinetic_energy": "Br 51%, Cs 49%"}, {"frequency_cm-1": 64, "symmetry": "Eu (⊥ c)", "relative_intensity": 75, "raman_active": false, "kinetic_energy": "Br 74%, Cs 21%", "motion": "bends CdBr₄ groups"}, {"frequency_cm-1": 65, "symmetry": "A1u", "relative_intensity": null, "raman_active": false, "kinetic_energy": "Br 100%", "motion": "bends CdBr₄ groups"}, {"frequency_cm-1": 65, "symmetry": "Eg", "relative_intensity": null, "raman_active": true, "kinetic_energy": "Br 52%, Cs 46%"}, {"frequency_cm-1": 66, "symmetry": "A1g", "relative_intensity": null, "raman_active": true, "kinetic_energy": "Cs 84%, Br 16%"}, {"frequency_cm-1": 67, "symmetry": "A2u (∥ c)", "relative_intensity": 37, "raman_active": false, "kinetic_energy": "Br 79%, Cs 15%", "motion": "bends CdBr₄ groups"}, {"frequency_cm-1": 68, "symmetry": "Eu (⊥ c)", "relative_intensity": 5, "raman_active": false, "kinetic_energy": "Cs 40%, Br 39%, Cd 21%"}, {"frequency_cm-1": 69, "symmetry": "A2g", "relative_intensity": null, "raman_active": false, "kinetic_energy": "Cs 97%"}, {"frequency_cm-1": 69, "symmetry": "B1u", "relative_intensity": null, "raman_active": false, "kinetic_energy": "Br 55%, Cs 45%"}, {"frequency_cm-1": 77, "symmetry": "Eg", "relative_intensity": null, "raman_active": true, "kinetic_energy": "Br 56%, Cs 24%, Cd 20%", "motion": "bends CdBr₄ groups"}, {"frequency_cm-1": 79, "symmetry": "A2u (∥ c)", "relative_intensity": 7, "raman_active": false, "kinetic_energy": "Cs 53%, Cd 26%, Br 21%"}, {"frequency_cm-1": 79, "symmetry": "B2g", "relative_intensity": null, "raman_active": true, "kinetic_energy": "Br 85%, Cd 15%", "motion": "bends CdBr₄ groups"}, {"frequency_cm-1": 79, "symmetry": "A1g", "relative_intensity": null, "raman_active": true, "kinetic_energy": "Br 84%, Cs 16%", "motion": "bends CdBr₄ groups"}, {"frequency_cm-1": 85, "symmetry": "B2g", "relative_intensity": null, "raman_active": true, "kinetic_energy": "Cs 75%"}, {"frequency_cm-1": 85, "symmetry": "Eu (⊥ c)", "relative_intensity": 0, "raman_active": false, "kinetic_energy": "Br 82%"}, {"frequency_cm-1": 89, "symmetry": "Eu (⊥ c)", "relative_intensity": 47, "raman_active": false, "kinetic_energy": "Br 68%, Cs 32%"}, {"frequency_cm-1": 173, "symmetry": "A1g", "relative_intensity": null, "raman_active": true, "kinetic_energy": "Br 99%", "motion": "stretches Cd–Br symmetrically"}, {"frequency_cm-1": 174, "symmetry": "B1u", "relative_intensity": null, "raman_active": false, "kinetic_energy": "Br 100%", "motion": "stretches Cd–Br symmetrically"}, {"frequency_cm-1": 186, "symmetry": "Eu (⊥ c)", "relative_intensity": 100, "raman_active": false, "kinetic_energy": "Br 63%, Cd 37%", "motion": "stretches Cd–Br antisymmetrically"}, {"frequency_cm-1": 187, "symmetry": "Eg", "relative_intensity": null, "raman_active": true, "kinetic_energy": "Br 60%, Cd 40%", "motion": "stretches Cd–Br antisymmetrically"}, {"frequency_cm-1": 194, "symmetry": "B2g", "relative_intensity": null, "raman_active": true, "kinetic_energy": "Br 58%, Cd 42%", "motion": "stretches Cd–Br antisymmetrically"}, {"frequency_cm-1": 195, "symmetry": "A2u (∥ c)", "relative_intensity": 59, "raman_active": false, "kinetic_energy": "Br 57%, Cd 43%", "motion": "stretches Cd–Br antisymmetrically"}]}, "structure": {"cell": {"a": 9.419, "c": 15.826}, "sites": [["Cs", "4a", 0, 0, 0.25], ["Cs", "8h", 0.1526, 0.6526, 0], ["Cd", "4b", 0, 0.5, 0.25], ["Br", "4c", 0, 0, 0], ["Br", "16l", 0.155, 0.655, 0.3489]], "relaxed_in": "r²SCAN+rVV10", "starting_structure": "a measured one from the Crystallography Open Database"}, "ground_state": {"method": "r²SCAN+rVV10", "program": "dft", "energy_above_hull_meV_per_atom": 12, "magnetic_order": "none"}, "notes_on_the_results": {"notes": ["The Born charges, as means over directions and each element's atoms, are 1.29 for Cs, 1.96 for Cd and −1.16 for Br. A line's dipole needn't follow from the mean Born charges, since their principal values run from −1.60 to −0.87 for Br."]}, "run_times": {"this_property": ["r²SCAN+rVV10 finite-difference Γ-point phonons with their ground state (18 atoms, 16 k-points): 32 s on 16 vCPUs (AMD EPYC).", "r²SCAN DFPT permittivity and Born charges with their ground state (18 atoms, 16 k-points, further k-points of its own for the field's response): 12 s on 16 vCPUs (AMD EPYC).", "Together these used 12 vCPU-minutes."]}}